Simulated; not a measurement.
{"formula": "ZrNb2Ru3", "space_group": "P4/mmm", "property": "optical response and colour of a metal", "method": {"name": "r²SCAN", "program": "dft", "known_error": "In our tests on 21 metals, its reflectance near 633 nm missed the measured one by 4 percentage points in the median, but by 19 to 28 in copper, TiN and AuAl₂, and in an earlier test by 38 in VN."}, "notes": ["The spectrum is that of independent particles, without local fields or spin–orbit coupling. The free electrons' damping isn't calculated, but taken as 0.1 eV. The transitions between bands are smeared by 0.1 eV, and their lifetimes, which would smooth peaks and dips, are left out.", "A reflectance is a flat surface's at normal incidence, and the colour is that of its mirror reflection in daylight. They and ε are means over polarisations. The film is free-standing and has that mean ε, and the sunlight is AM1.5G. The sphere is far smaller than the wavelength, and a value for a range is a mean over photon energy.", "These are the figures of the magnetic order that is given, and can change much with that order. The plasma energy and colour can be far off if the moments are false.", "The lowest plasmon is taken as the first energy at which ε₁ rises through zero with an ε₂ under 2, or under 5 if that zero is sharp. The strongest peak of energy loss can lie far higher. Over 8 eV ε₁ often grazes zero, so the plasmon can be many eV wide, and another zero could have counted. Its energy hasn't been tested against measurement."], "caution": "The crystal's structure or ground state is in some doubt; see the notes after the results.", "values": {"unscreened_plasma_energy_of_free_electrons_eV": 4.95, "least_unscreened_plasma_energy_over_polarisations_eV": 4.46, "polarisation_of_plasmon_and_onset": "across c", "lowest_plasmon_eV": 11.32, "interband_onset_eV": null, "reflectance_percent": {"450 nm": 60, "550 nm": 53, "633 nm": 52, "650 nm": 52}, "permittivity_at_633_nm": {"ε1": 12, "ε2": 24}, "interband_ε2": {"0.5 eV": 81, "0.75 eV": 41, "1 eV": 28, "1.25 eV": 21, "1.5 eV": 19, "2 eV": 24, "3 eV": 31, "5 eV": 17}, "colour_CIELAB": {"L*": 78, "a*": 1, "b*": -6, "C*": 6}, "sunlight_absorbed_by_an_opaque_piece_percent": 41, "daylight_through_a_10_nm_film_percent": 16, "width_of_hyperbolic_range_eV": 0.0, "absorption_of_a_small_sphere_in_water_um2_per_um3": {"400 to 700 nm": 7.4, "700 to 1350 nm": 5.5}, "mean_interband_ε2_from_800_to_2500_nm": 33}, "structure": {"cell": {"a": 3.175, "c": 9.707}, "sites": [["Zr", "1a", 0, 0, 0], ["Nb", "2g", 0, 0, 0.3366], ["Ru", "1d", 0.5, 0.5, 0.5], ["Ru", "2h", 0.5, 0.5, 0.1766]], "relaxed_in": "r²SCAN", "starting_structure": "a calculated one from the Alexandria database"}, "ground_state": {"method": "r²SCAN", "program": "dft", "energy_above_hull_meV_per_atom": 72, "magnetic_order": "ferromagnetic"}, "notes_on_the_results": {"notes": ["The free electrons' plasma energy is 4.95 eV (5.2 across c and 4.5 along c). The plasmon is given for light polarised across c, where the crystal conducts best. That polarisation's ε₁ first rises through zero at 1.32 eV, but with an ε₂ of 21 that is too damped to count as a plasmon. The lowest zero that is sharp, or has little loss, is the plasmon at 11.32 eV.", "Up to 8 eV, the mean ε₂ of the transitions between bands has a local peak of 35 at 2.8 eV. For light polarised across c, the ε₂ of the transitions between bands is already over 1 at 0.3 eV, the lowest energy that is looked at, so no onset is given. A clear window, in which it stays under 1 just above the plasmon, is looked for only where the plasmon lies under 5 eV.", "At 633 nm, depending on the polarisation, it reflects 53% across c and 50% along c, a contrast of 3 points.", "Between 0.5 and 5 eV, a small sphere of it in water absorbs with its most prominent peak at 1.40 eV, where its cross-section for each volume is 6.9 μm² per μm³ and ε is −0.08 + 19i for the polarisation that absorbs most. By 5 eV that cross-section has risen further, to 30. The sphere's plasmon needs ε₁ near −3.5 and a small ε₂.", "From 2.89 eV to 3.01 eV, ε₁ is negative for one polarisation and positive for another, and that is the widest of several such stretches. But to count as hyperbolic it has to be larger in size than ε₂ in both, and no such range is 0.05 eV wide. Within that stretch it comes nearest at 2.94 eV, where ε is 1.7 + 31i across c and −2.1 + 34i along c.", "The remaining notes are on the crystal's structure and ground state.", "DFT often gives a metal weak moments that the real one lacks, so this one's may not be real.", "The ground state leaves out spin–orbit coupling, which is strong on Ru, and can change or remove the moments, and with them the order and any gap."]}, "run_times": {"this_property": ["r²SCAN single point with independent-particle optics (6 atoms, 968 k-points, 484-point k-mesh for the optics, 105 bands, k·p interpolation between the k-points, spin-polarised): 1.9 min on 4 vCPUs (AMD EPYC)."]}}